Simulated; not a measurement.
{"formula": "CsTl2Sn2Cl7", "space_group": "Imm2", "property": "band gap", "method": {"name": "HSE06, without phonons or spin–orbit coupling, but for the values that name the coupling", "program": "dft", "known_error": "In our tests on ten halides of Tl or Pb, HSE06 without spin–orbit coupling missed the measured gap by 0.3 eV on average, either way."}, "notes": ["The change that spin–orbit coupling makes to the gap is from HSE06 made self-consistent with it.", "If this is a halide perovskite, its gap with the coupling is far too narrow: in our tests by 0.5 eV with germanium, and in static cubic cells by 1.1 to 2.1 with tin and 1.5 with lead.", "Coordinates of k are in the reciprocal axes of the conventional cell."], "values": {"band_gap_eV": 2.79, "gap_type": "direct", "valence_top_at": "zone-boundary point k = (0.5, 0.5, 0.5)", "conduction_bottom_at": "zone-boundary point k = (0.5, 0.5, 0.5)", "least_direct_gap_eV": 2.79, "band_gap_with_spin_orbit_eV": 2.63, "least_direct_gap_with_spin_orbit_eV": 2.63}, "structure": {"cell": {"a": 5.564, "b": 23.523, "c": 6.188}, "sites": [["Cs", "2a", 0, 0, 0], ["Tl", "4d", 0, 0.2848, 0.4106], ["Sn", "4d", 0, 0.388, 0.009], ["Cl", "2b", 0, 0.5, 0.1032], ["Cl", "4d", 0, 0.1104, 0.5028], ["Cl", "4d", 0, 0.2677, 0.8877], ["Cl", "4d", 0, 0.4108, 0.6123]], "relaxed_in": "r²SCAN+rVV10", "starting_structure": "a calculated one from the Alexandria database"}, "ground_state": {"method": "r²SCAN+rVV10", "program": "dft", "energy_above_hull_meV_per_atom": 62, "band_gap_eV": 2.4, "band_gap_with_spin_orbit_eV": 2.23, "magnetic_order": "none"}, "notes_on_the_results": {"notes": ["The valence bands are as high at the zone-boundary point k = (0.5, 0, 0.5), to within 0.01 eV."]}, "run_times": {"this_property": ["HSE06 single point with band energies, 2 runs (12 atoms): 23 s (9 k-points, bands at 4 k-points) and 27 s (25 k-points, bands at 5 k-points) on 16 vCPUs (Intel Xeon).", "HSE06+SOC single point with band energies (12 atoms, 9 k-points, bands at 4 k-points): 1.9 min on 16 vCPUs (Intel Xeon).", "Together these used 44 vCPU-minutes."]}}